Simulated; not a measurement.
{"formula": "Ba2PdAu3Zn4", "space_group": "P-4m2", "property": "orbital make-up of the electronic states", "method": {"name": "r²SCAN, with Löwdin's projections of the states", "program": "our DFT code", "known_error": "In our tests on 61 crystals, our DFT code and VASP agreed within 0.05 eV on a centre and 1 point on a share nine times in ten, but another choice of orbitals often changes a share by 10 to 60% of itself, and typically moves a centre by 0.1 eV, or by 0.3 for an early metal's d and 0.7 for a metal's p."}, "notes": ["Our DFT code projects the states on free atoms' orbitals, made orthogonal by Löwdin's method, and our own script averages over energy, so counts and shares are approximate.", "A shell's centre is the mean energy of the middle 80% of its filled states, over all its element's atoms, and its marks are the means around their 10% and 90% points. Its count includes its share of the bonds, so a formally empty shell has one too.", "In our tests against measurement (in arXiv:1505.05245 and arXiv:2007.11150), r²SCAN put the d states of Zn and Cd 1.6 to 3.2 eV too high.", "Energies are from the Fermi level, and states are counted down to −12 eV, or −17 for Ba 5p and Zn 3d. A shell may have gaps between its marks, so its centre is a mean and needn't be a level. Weight in a distant band can pull a mark far out, and the centre too.", "Densities of states are of both spins, and are converged to about 5%, except beside narrow peaks and in dips. Those at the Fermi level are averaged over about 0.1 eV, so beside a steep edge they take in its tail.", "The empty d shell of Ba is projected on for the shares, and not for the counts.", "The d shell of Ba is wide enough to take in part of the neighbours' states, so its weight at the Fermi level can be too high.", "These states are calculated without spin–orbit coupling, which would split Au 5d and Ba 5p."], "caution": "Some of these results are doubtful; see the notes after them.", "structure": {"cell": {"a": 4.662, "c": 10.222}, "sites": [["Ba", "2g", 0, 0.5, 0.2436], ["Pd", "1a", 0, 0, 0], ["Au", "1b", 0.5, 0.5, 0], ["Au", "2g", 0, 0.5, 0.6237], ["Zn", "1c", 0.5, 0.5, 0.5], ["Zn", "1d", 0, 0, 0.5], ["Zn", "2g", 0, 0.5, 0.8849]], "relaxed_in": "r²SCAN", "starting_structure": "a calculated one from the Alexandria database"}, "values": {"filled_shells": {"Ba 5p": {"electrons_per_atom": 6.0, "centre_eV": -13.76, "lower_mark_eV": -13.9, "upper_mark_eV": -13.4}, "Pd 4d": {"electrons_per_atom": 9.7, "centre_eV": -2.71, "lower_mark_eV": -4.0, "upper_mark_eV": -1.9}, "Au 5d": {"electrons_per_atom": 9.8, "centre_eV": -4.85, "lower_mark_eV": -6.2, "upper_mark_eV": -4.0}, "Zn 3d": {"electrons_per_atom": 10.0, "centre_eV": -7.49, "lower_mark_eV": -7.7, "upper_mark_eV": -6.9}}, "states_at_the_fermi_level_per_eV_per_atom": 0.47, "mean_states_per_eV_per_atom_in_ranges_from_the_fermi_level": {"−1.5 to 0 eV": 0.32, "−0.3 to 0 eV": 0.39, "0 to 0.3 eV": 0.54, "0 to 1.5 eV": 0.52}, "shares_at_the_fermi_level_percent": {"Ba 5d": 30, "Au 5d": 4, "Pd 4d": 4, "the rest": 62}, "states_at_the_fermi_level_per_eV_per_atom_of_its_element": {"Ba 5d": 0.71, "Pd 4d": 0.17, "Au 5d": 0.061, "Zn 3d": 0.005}}, "ground_state": {"method": "r²SCAN", "program": "our DFT code", "energy_above_hull_meV_per_atom": 33, "magnetic_order": "none"}, "notes_on_the_results": {"notes": ["Within 1.5 eV of the Fermi level the density of states, per eV and atom and averaged over about 0.1 eV, is highest (0.60) at +1.15 eV. Within 1.5 eV of the Fermi level it is lowest (0.22) at the lower end of that range.", "The rest of the states lies in shells that aren't named, such as most elements' outer s, or in no orbital, as between the atoms. At the Fermi level it is so large that the named shells are a poor description. Most metals' empty p shells aren't projected on, so their neighbours' counts and shares take in part of that weight."]}, "run_times": {"this_property": ["Our DFT code, r²SCAN single point with density of states, 2 runs (10 atoms, 256 k-points, 1,372-point k-mesh for the density of states): 38 to 41 s each on 16 vCPUs (AMD EPYC).", "Of these, the runs added for the analysis of the shells (methods run: r²SCAN) used 10 vCPU-minutes.", "Of these, the runs added for the analysis of the Fermi level (methods run: r²SCAN) used 11 vCPU-minutes.", "A calculation may also rest on runs that weren't added for it."]}}